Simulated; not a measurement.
{"formula": "Ca2SnBi6", "space_group": "C2/m", "property": "optical response and colour of a metal", "method": {"name": "r²SCAN+rVV10", "program": "dft", "known_error": "In our tests on 21 metals, its reflectance near 633 nm missed the measured one by 4 percentage points in the median, but by 19 to 28 in copper, TiN and AuAl₂, and in an earlier test by 38 in VN."}, "notes": ["The spectrum is that of independent particles, without local fields or spin–orbit coupling. The free electrons' damping isn't calculated, but taken as 0.1 eV. The transitions between bands are smeared by 0.1 eV, and their lifetimes, which would smooth peaks and dips, are left out.", "A reflectance is a flat surface's at normal incidence, and the colour is that of its mirror reflection in daylight. They and ε are means over polarisations. The film is free-standing and has that mean ε, and the sunlight is AM1.5G. The sphere is far smaller than the wavelength, and a value for a range is a mean over photon energy.", "The lowest plasmon is taken as the first energy at which ε₁ rises through zero with an ε₂ under 2, or under 5 if that zero is sharp. The strongest peak of energy loss can lie far higher. Over 8 eV ε₁ often grazes zero, so the plasmon can be many eV wide, and another zero could have counted. Its energy hasn't been tested against measurement."], "structure": {"cell": {"a": 16.894, "b": 4.337, "c": 8.698, "beta": 119.29}, "sites": [["Ca", "4i", 0.4402, 0, 0.6679], ["Sn", "2a", 0, 0, 0], ["Bi", "4i", 0.0955, 0, 0.6514], ["Bi", "4i", 0.2136, 0, 0.3167], ["Bi", "4i", 0.3458, 0, 0.9832]], "relaxed_in": "r²SCAN+rVV10", "starting_structure": "a calculated one from the Alexandria database"}, "values": {"unscreened_plasma_energy_of_free_electrons_eV": 3.9, "least_unscreened_plasma_energy_over_polarisations_eV": 3.12, "polarisation_of_plasmon_and_onset": "in the direction in which the crystal conducts best", "lowest_plasmon_eV": 13.11, "interband_onset_eV": null, "reflectance_percent": {"450 nm": 64, "550 nm": 64, "633 nm": 65, "650 nm": 66}, "permittivity_at_633_nm": {"ε1": -11, "ε2": 25}, "interband_ε2": {"0.5 eV": 77, "0.75 eV": 67, "1 eV": 50, "1.25 eV": 43, "1.5 eV": 38, "2 eV": 24, "3 eV": 13, "5 eV": 5.5}, "plasmonic_quality_−ε1/ε2_at_633_nm": 0.44, "colour_CIELAB": {"L*": 84, "a*": 0, "b*": 0, "C*": 0}, "sunlight_absorbed_by_an_opaque_piece_percent": 33, "daylight_through_a_10_nm_film_percent": 18, "width_of_hyperbolic_range_eV": 0.0, "absorption_of_a_small_sphere_in_water_um2_per_um3": {"400 to 700 nm": 13, "700 to 1350 nm": 3.7}, "mean_interband_ε2_from_800_to_2500_nm": 54}, "ground_state": {"method": "r²SCAN+rVV10", "program": "dft", "energy_above_hull_meV_per_atom": 103, "magnetic_order": "none"}, "notes_on_the_results": {"notes": ["The free electrons' plasma energy is 3.90 eV (4.3 at 56° from c, 4.2 along b and 3.1 at 27° from a). The plasmon is given for light polarised in the direction in which the crystal conducts best. With the transitions between bands, the lowest plasmon lies at 13.11 eV, where that polarisation's ε₁ rises through zero and ε₂, with the free electrons' part, is 0.42.", "For light polarised in the direction in which the crystal conducts best, the ε₂ of the transitions between bands is already over 1 at 0.3 eV, the lowest energy that is looked at, so no onset is given. A clear window, in which it stays under 1 just above the plasmon, is looked for only where the plasmon lies under 5 eV.", "At 633 nm, by axis, ε is −18 + 30i at 53° from c, −12 + 22i along b and −2.4 + 21i at 24° from a. Depending on the polarisation, the reflectance runs from 57 to 72%, a contrast of 15 points.", "The absorption of a small sphere of it in water has no strong, clear peak between 0.5 and 5 eV, but rises to 96 μm² per μm³ by 5 eV. The sphere's plasmon needs ε₁ near −3.5 and a small ε₂.", "From 0.99 eV to 1.25 eV, ε₁ is negative for one polarisation and positive for another, and that is the widest of several such stretches. But to count as hyperbolic it has to be larger in size than ε₂ in both, and no such range is 0.05 eV wide. Within that stretch it comes nearest at 1.08 eV, where ε is −14 + 59i perpendicular to the ab plane and 0.73 + 39i along a."]}, "run_times": {"this_property": ["r²SCAN+rVV10 single point with independent-particle optics (9 atoms, 225 k-points, 149 bands, k·p interpolation between the k-points): 45 s on 16 vCPUs (AMD EPYC)."]}}